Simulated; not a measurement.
{"formula": "Sr5Fe4MoO15", "space_group": "C2/m", "property": "magnetic ordering temperature, exchange couplings and magnons", "method": {"name": "r²SCAN+U (U = 2.5 eV on Fe and 2.7 eV on Mo) fit to collinear orders' energies, with a classical Monte Carlo", "program": "The DFT code and UppASD 6.0.2", "known_error": "On oxides and fluorides with a U it was mostly too low, and came within a quarter of the measured ordering temperature for 7 of 9 in our first test but only 1 of 11 in a second, where it gave 0.1 to 2 times the measured one, and it was far too high for a ferromagnetic iodide."}, "notes": ["These values belong to the calculated collinear order, which may well not be the real one, and another order would have others.", "The couplings are from the energies of collinear orders, with the relaxed crystal held. 25 runs were made, in cells of up to 50 atoms. The k-meshes have 36 to 72 points. The order's distortion, which is averaged out of the structure, is left out of these runs too. It lowers the calculated order, so the model can understate that order's stability and its ordering temperature.", "The model leaves out anisotropy, which can hold a collinear order against a small gain.", "The Curie–Weiss temperature is much rougher than an ordering temperature, and can have the wrong sign where couplings compete.", "A coupling's neighbours are the number of such pairs that an atom of its first site has, on average.", "With the same couplings, quantum spins S would have mean-field and Curie–Weiss temperatures (S + 1)/S times as large as these classical ones.", "With a U the couplings and magnons may still be too strong. Classical spins order too low, which can hide that in the temperature.", "An element's sites are numbered as they come in the structure.", "The remaining notes are on the crystal's structure and ground state.", "In our tests on oxides, the gap in r²SCAN with a U missed measured ones by 0.5 eV on average, and was about as often too wide as too narrow.", "r²SCAN+U can choose the wrong magnetic order, or give one to a crystal that really has none."], "caution": "Some of these results are doubtful; see the notes after them.", "structure": {"cell": {"a": 16.565, "b": 5.518, "c": 6.771, "beta": 105.74}, "sites": [["Sr", "2a", 0, 0, 0], ["Sr", "4i", 0.2039, 0, 0.8058], ["Sr", "4i", 0.3946, 0, 0.6026], ["Fe", "4i", 0.2032, 0, 0.2982], ["Fe", "4i", 0.3985, 0, 0.0901], ["Mo", "2c", 0, 0, 0.5], ["O", "2b", 0, 0.5, 0], ["O", "4f", 0.25, 0.25, 0.5], ["O", "4i", 0.0987, 0, 0.4086], ["O", "4i", 0.304, 0, 0.1988], ["O", "8j", 0.0469, 0.2447, 0.6961], ["O", "8j", 0.1495, 0.2461, 0.1025]], "relaxed_in": "r²SCAN+U (U = 2.5 eV on Fe and 2.7 eV on Mo)", "starting_structure": "a calculated one from the Materials Project"}, "values": {"curie_temperature_K": null, "mean_field_temperature_K": null, "curie_weiss_temperature_K": 244, "model_keeps_the_order": false, "magnon_bandwidth_meV": null, "mean_spins_with_what_they_induce_μB": {"Fe1": 4.3, "Fe2": 4.6}, "chief_couplings": [{"pair": "Fe1–Fe2", "distance_Å": 3.87, "neighbours": 2, "spins": "half opposed", "J_meV": 25.6}, {"pair": "Fe1–Fe2", "distance_Å": 3.87, "neighbours": 1, "spins": "half opposed", "J_meV": 16.7}, {"pair": "Fe1–Fe2", "distance_Å": 5.59, "neighbours": 2, "spins": "half opposed", "J_meV": -23.2}, {"pair": "Fe1–Fe2", "distance_Å": 5.6, "neighbours": 2, "spins": "half opposed", "J_meV": -8.2}, {"pair": "Fe1–Fe2", "distance_Å": 6.74, "neighbours": 2, "spins": "half opposed", "J_meV": 4.8}, {"pair": "Fe2–Fe2", "distance_Å": 3.88, "neighbours": 1, "spins": "parallel", "J_meV": 49.4}, {"pair": "Fe2–Fe2", "distance_Å": 5.66, "neighbours": 1, "spins": "parallel", "J_meV": -28.5}, {"pair": "Fe2–Fe2", "distance_Å": 6.74, "neighbours": 2, "spins": "parallel", "J_meV": 11.9}, {"pair": "Fe1–Fe1", "distance_Å": 3.9, "neighbours": 2, "spins": "opposed", "J_meV": 37.2}, {"pair": "Fe1–Fe1", "distance_Å": 5.45, "neighbours": 2, "spins": "opposed", "J_meV": -13.6}, {"pair": "Fe1–Fe1", "distance_Å": 5.52, "neighbours": 2, "spins": "parallel", "J_meV": -22.1}, {"pair": "Fe1–Fe1", "distance_Å": 6.77, "neighbours": 2, "spins": "parallel", "J_meV": 25.2}]}, "ground_state": {"method": "r²SCAN+U", "program": "dft", "energy_above_hull_meV_per_atom": 11, "magnetic_order": "ferrimagnetic", "kind_of_order_is_decided_in_this_method": false}, "notes_on_the_results": {"notes": ["They are fitted to E = −Σ J e·e over pairs of unit vectors, so a positive J favours parallel spins. There are 16 couplings, out to 6.8 Å, which take in those of longer bonds. Of the couplings, 4 are too small to tell from none, and taken as none. The fit misses the energies by 6.6 meV per spin, where those energies span 180 meV per spin. So large a misfit could hide weak couplings that matter, so the results are rough. One of the orders lies 25 meV per spin below the calculated order.", "All of one atom's couplings add up to: Fe1 −41.0, Fe2 +44.7 meV. In such a sum each counts as positive where it favours this order. In the model, parallel spins lie 31 meV per spin below this order, with the structure held.", "Cooled in UppASD, the model ends in a spiral or canted state, 58 meV per spin below this order. That gain is 98.4% of the cooled state's energy. In that state the Fe1–Fe2 pairs at 3.87 Å that are opposed in this order have a mean cosine of +0.78, and the Fe1–Fe1 pairs at 3.90 Å that are opposed in this order have a mean cosine of +0.98.", "In a classical Monte Carlo (UppASD) the cooled state orders at 228 K, against 476 K in mean field. Since that state isn't the collinear order that was calculated, neither of its temperatures is given as a value. In a ferrimagnet the Curie–Weiss temperature describes only the susceptibility far above the transition, and says little about the transition itself.", "The remaining notes are on the crystal's structure and ground state.", "The magnetic order is undecided, since the lowest states are too close to rank with confidence.", "In its magnetic order, a distortion shifts atoms by up to 0.08 Å, which is averaged out in the structure that is given."]}, "run_times": {"this_property": ["r²SCAN+U single point, 25 runs (spin-polarised): from 29 s (25 atoms, 72 k-points) to 2.0 min (50 atoms, 36 k-points) on 16 vCPUs (AMD EPYC), summing to 28 min.", "UppASD, classical Heisenberg Monte Carlo temperature scan with the model's ground state (4 spins and 30 couplings per cell, supercells of some thousands of spins): 33 s on 16 vCPUs (AMD EPYC).", "Together these used 7.5 vCPU-hours."]}}